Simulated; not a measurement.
{"formula": "LaBr3", "space_group": "P6_3/m", "property": "the formation energy and the cohesive energy", "method": {"name": "the RPA on formation and cohesion, starting from the crystal as relaxed in r²SCAN+rVV10", "program": "VASP 6.6.1", "as_run": ["VASP calculated the energy by the RPA, with exact exchange, on r²SCAN's orbitals, for the structure that r²SCAN+rVV10 relaxed, and moved no atom."], "by_quantity": ["formation energy: RPA"], "in_general": "Exact exchange plus correlation in the random-phase approximation (RPA), on r²SCAN's orbitals, for the relaxed crystal, its elements and most free atoms, without vibrations. It takes metals and magnets. In our tests it missed 41 measured formation enthalpies by 0.05 eV per atom on average, and r²SCAN by 0.07. Twelve light insulators' cohesive energies were 0.1 to 0.4 eV per atom below the measurements in Goldzak et al. (2022). VASP gives the exchange and correlation energies. In a second check, our DFT code repeats them for the crystal and most elements, but no free atom. Our own scripts combine and extrapolate runs with several cutoffs, k-meshes, boxes and frozen cores.", "caveats": ["The error is judged from the changes with the k-mesh and from tests against a second program. It leaves out the RPA's own error.", "The RPA's orbitals, r²SCAN's and not PBEsol's, were chosen here partly because they matched measured energies and volumes slightly better, in tests that may have included this crystal."]}, "notes": ["VASP calculated the energy by the RPA, with exact exchange, on r²SCAN's orbitals, for the structure that r²SCAN+rVV10 relaxed, and moved no atom.", "The error is judged from the changes with the k-mesh and from tests against a second program. It leaves out the RPA's own error. Between two forms of one formula the elements cancel, which usually leaves an error of 0.01 to 0.025 eV per atom. The calculations went as far as 20 k-points for LaBr₃."], "values": {"formation_energy_by_the_RPA_in_eV_per_atom": -2.25, "cohesive_energy_by_the_RPA_in_eV_per_atom": null}, "structure": {"cell": {"a": 7.964, "c": 4.509}, "sites": [["La", "2c", "1/3", "2/3", 0.25], ["Br", "6h", 0.3841, 0.086, 0.25]], "relaxed_in": "r²SCAN+rVV10", "starting_structure": "a measured one from the Crystallography Open Database"}, "notes_on_the_results": {"notes": ["Formation energy by the RPA: −2.25 ± 0.03 eV per atom, from double hcp La (space group P6_3/mmc) and solid Br₂ (space group Cmce), whose energies were found beforehand. Solid La and Br are as r²SCAN+rVV10 relaxed them.", "r²SCAN+rVV10 itself gives a formation energy of −2.301 eV per atom.", "There is no cohesive energy by the RPA, since this set-up has no energy for a free atom of La. r²SCAN+rVV10 itself gives a cohesive energy of 4.47 eV per atom."], "on_the_method": {"uncertainty_of_the_calculation": {"formation energy": "0.03 eV per atom"}}}, "run_times": {"this_calculation": ["Choice of k-meshes: 1 s on 4 vCPUs (Intel Xeon).", "VASP, r²SCAN ground state, 4 runs (8 atoms): from 19 s (2×2×2 k-mesh) to 3.3 min (432 k-points) on 16 vCPUs (AMD EPYC), summing to 4.6 min.", "VASP, RPA@r²SCAN total energy with its ground state (8 atoms, 2×2×2 k-mesh, 400 eV cutoff, all bands, 267 eV response cutoff): 39 min on 32 vCPUs (Intel Xeon).", "VASP, RPA@r²SCAN total energy at reduced cutoffs with its ground state, 2 runs (8 atoms, 320 eV cutoff, bands to 220 eV, 150 eV response cutoff): 6.2 min (2×2×2 k-mesh) and 12 min (12 k-points) on 16 vCPUs (AMD EPYC).", "VASP, RPA@r²SCAN total energy at reduced cutoffs with its ground state (8 atoms, 20 k-points, 320 eV cutoff, bands to 220 eV, 150 eV response cutoff): 13 min on 32 vCPUs (Intel Xeon).", "Together these used 34 vCPU-hours."]}}